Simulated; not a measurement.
{"material": "amorphous SiO₂", "defect": "I in place of O", "method": "These results are calculated by density functional theory, in the hybrid HSE06 unless a key names another functional. The film is modelled by 6 periodic cells, with no surface, which were chosen from 12 for a low energy, a wide gap and few dangling bonds. First the learned potential PET-MAD-S 1.6 quenched them from the melt at about 80 K/ps, with springs to keep hot anions from pairing. r²SCAN then aged each by keeping whichever of over 100 local disturbances lowered it, and r²SCAN+rVV10 relaxed it to zero stress. Plain r²SCAN then relaxed its atoms once more. Each site is a random O atom of a cell. The film only relaxes about the defect, and isn't melted or annealed with it, so an impurity that was there during growth may be bonded otherwise. Our plane-wave PAW DFT code relaxed each charge at fixed volume and spin, first in r²SCAN (500 eV) from distorted starts and from the neighbouring charges' structures, and then in HSE06 (450 eV) from the best of those, at the k-point (¼, ¼, ¼), with Γ too for the band edges. Spin–orbit coupling and zero-point motion are left out. Charged cells have Kumagai and Oba's correction, and vertical levels that of Gake et al., both in our own code, with the film's dielectric constants from perturbation theory in r²SCAN, at Γ in one to three of its cells.", "known_error": "In our tests, mostly on vacancies, H and main-group guests in oxides and nitrides, a site's thermodynamic level in HSE06 moved by 0.05 eV in VASP at the same structures (root mean square), by 0.2 in a cell four times as large, and by 0.2 with 60% more starts, which moved a mean of six sites by 0.1. Most hardly moved, and a few by 1 eV or more. Those starts moved HSE06's vertical levels by 0.4 eV, and formation energies in both HSE06 and r²SCAN by 0.2, apart from two sites in Si₃N₄. Where we compared them, HSE06's gaps of such cells lay from about 1.5 eV under measured ones (SiO₂ and AlN) to about 1 over (Nb₂O₅), so whether a level near an edge is in a real film's gap isn't settled.", "check_against_measurements": "In HSE06, eleven vertical levels in amorphous oxides were 0.9 eV from measured absorption, photoemission and detrapping energies (root mean square), which misses our bar of 0.6, though an absorption also has the attraction that these leave out. The error in a change was 1.2 eV, against 2.1 for predicting none. HSE06's thermodynamic levels in two silicate glasses failed against redox potentials in melts: under 80% of pairs were in order, and changes were worse than predicting none. A melt compensates each charge and these cells don't, and the errors follow the defect's charge, by about 1 eV for each unit.", "warnings": ["Some of these results are doubtful; see the notes after them."], "definitions": "A level is the Fermi level at which two relaxed charges are equal in energy, whatever barrier lies between them. A vertical level keeps the atoms of its first charge, and has no attraction between electron and hole. Each method's edges are its own highest filled and lowest empty levels of the same cell with nothing added. They can be tail states, and they and the film's own traps can lie on the miscoordinated atoms that a fast quench leaves. U is the level at which a charge gains an electron less that at which it loses one. It is given only at sites where every carrier is on or beside the defect, so its mean needn't be the difference of the mean levels. A carrier counts as spread if under about half of it lies in a sphere of 15 atoms' volume. So small a cell can't hold a shallow, hydrogen-like state. A state with no unpaired electron is spin-restricted. Each method has its own state of each charge, which is the lowest that it found, except that one with a spread carrier has to be 0.7 eV lower to count, and one with a carrier trapped elsewhere 0.5 eV. Charges that weren't tried can be lower, as the film itself can trap further carriers. A bond is any contact within 0.45 Å of the covalent radii's sum that no third atom bridges at over 80°. Formation energies have the Fermi level at the method's own valence edge, and exchange atoms with solid I₂ and O₂ molecules. They leave out what the glass itself gained, where undoing the defect shows a gain. An atom's spin or share is that in its Voronoi cell.", "charges_tried": ["+1", "0", "−1"], "site": "3 of 6", "place_angstrom": [4.88, 0.26, 3.14], "bonds_of_the_O_that_was_there_in_r2scan": "Si at 1.62, Si at 1.63 Å", "the_host_cells_atoms_by_number_of_bonds_in_r2scan": {"O": {"2": 72}, "Si": {"4": 36}}, "structure_before_relaxing_made_from_the_r2scan_host": {"lattice_angstrom": [[11.573, 0.278, -0.173], [0.278, 11.647, -0.398], [-0.173, -0.398, 12.012]], "positions_angstrom": {"O1": [11.55, 1.8, 0.83], "O2": [6.22, 11.76, 7.34], "O3": [9.06, 4.94, 7.55], "O4": [9.46, 1.67, 4.5], "O5": [2.82, 9.29, 10.07], "O6": [7.83, 0.16, 9.58], "O7": [5.97, 9.45, 3.18], "O8": [5.04, 8.09, 9.3], "O9": [9.36, 8.62, 0.98], "O10": [10.92, 0.62, 6.37], "O11": [7.13, 5.08, 9.16], "O12": [0.29, 8.32, 0.13], "O13": [6.18, 2.17, 6.28], "O14": [11.46, 4.52, 8.47], "O15": [6.84, 6.25, 6.73], "O16": [9.42, 6.23, 2.07], "O17": [9.95, 2.42, 8.13], "O18": [7.97, 3.73, 5.26], "O19": [4.25, 6.67, 6.3], "O20": [4.4, 7.66, 2.12], "O21": [3.64, 11.32, 11.55], "O22": [7.16, 9.54, 8.37], "O23": [1.06, 10.72, 11.32], "O24": [9.03, 8.34, 3.58], "O25": [0.81, 1.28, 8.5], "O26": [10.84, 4.31, 1.14], "O27": [2.21, 3.88, 9.85], "O28": [11.27, 8.5, 5.04], "O29": [9.69, 3.98, 3.41], "O30": [7.28, 8.12, 10.61], "O31": [9.84, 0.25, 11.17], "O32": [7.1, 7.46, 2.0], "O33": [9.38, 9.54, 9.69], "O34": [6.67, 11.41, 4.75], "O35": [1.03, 6.26, 1.43], "O36": [5.77, 2.05, 1.22], "O37": [2.91, 9.65, 0.79], "O38": [0.55, 5.64, 10.83], "O39": [10.62, 11.47, 8.32], "O40": [3.7, 2.53, 2.79], "O41": [3.81, 9.52, 7.5], "O42": [10.87, 10.9, 0.81], "O43": [11.3, 9.16, 2.58], "O44": [2.97, 0.24, 9.46], "O45": [2.83, 4.79, 7.46], "O46": [3.2, 2.32, 7.94], "O47": [2.83, 7.27, -0.07], "O48": [8.33, 0.5, 6.56], "O49": [5.54, 6.06, 10.92], "O50": [5.14, 8.74, -0.09], "O51": [2.07, 9.24, 5.57], "O52": [10.55, 3.68, 5.95], "O53": [6.18, 2.53, 3.71], "O54": [4.28, 10.4, 4.9], "O55": [2.76, 7.27, 8.41], "O56": [4.34, 1.89, 10.96], "O57": [8.51, 7.28, 8.47], "O58": [1.81, 7.33, 3.75], "O59": [1.57, 6.69, 6.22], "O60": [5.64, 11.17, 9.85], "O61": [9.91, 10.68, 4.3], "O62": [0.06, 3.0, 11.02], "O63": [4.72, 4.18, 9.17], "O64": [2.75, 4.99, 2.92], "O65": [5.87, 7.0, 4.3], "O66": [11.7, 5.56, 3.37], "O67": [1.82, 3.33, 1.11], "O68": [5.49, 4.56, 5.28], "O69": [2.43, 0.01, 6.89], "O70": [6.23, 3.59, 11.29], "O71": [4.28, 4.17, 0.85], "Si72": [10.28, 3.91, 7.55], "Si73": [9.55, 11.15, 9.48], "Si74": [2.54, 10.13, 11.44], "Si75": [1.23, 6.99, 0.02], "Si76": [10.85, 9.31, 1.02], "Si77": [2.36, 0.97, 8.18], "Si78": [3.82, 8.29, 0.74], "Si79": [5.73, 7.65, 10.69], "Si80": [1.28, 7.89, 5.18], "Si81": [9.57, 0.42, 5.51], "Si82": [10.37, 9.19, 3.91], "Si83": [8.11, 8.6, 9.3], "Si84": [7.85, 5.89, 7.96], "Si85": [3.59, 8.6, 8.82], "Si86": [5.63, 6.13, 5.65], "Si87": [6.75, 11.07, 8.69], "Si88": [8.7, 7.67, 2.13], "Si89": [5.91, 4.7, 10.13], "Si90": [0.65, 4.19, 10.08], "Si91": [2.87, 6.34, 7.09], "Si92": [5.47, 10.8, 3.89], "Si93": [10.89, 1.11, 7.92], "Si94": [5.82, 7.87, 2.92], "Si95": [3.24, 10.19, 6.12], "Si96": [6.72, 0.65, 6.44], "Si97": [4.03, 0.35, 10.66], "Si98": [0.32, 3.05, 0.6], "Si99": [9.45, 3.27, 4.8], "Si100": [10.43, 5.05, 2.49], "Si101": [5.29, 3.13, 0.09], "Si102": [1.47, 5.98, 2.95], "Si103": [3.26, 3.78, 8.63], "Si104": [3.12, 3.77, 1.92], "Si105": [5.14, 1.8, 2.71], "Si106": [6.44, 3.27, 5.12], "Si107": [11.2, 0.36, 0.21], "I108": [4.88, 0.26, 3.14]}}, "gap_in_hse06_ev": 7.48, "gap_in_r2scan_ev": 6.37, "levels": [{"charges": "+1/0", "above_valence_edge_in_hse06_ev": 4.42, "below_conduction_edge_in_hse06_ev": 3.06, "above_valence_edge_in_r2scan_ev": 3.38, "notes_on_hse06": ["Here a carrier lies mainly on the film's atoms beyond the defect's first neighbours at charge 0, in a trap that the film has anyway or that the defect made."]}, {"charges": "0/−1", "above_valence_edge_in_hse06_ev": 5.57, "below_conduction_edge_in_hse06_ev": 1.91, "above_valence_edge_in_r2scan_ev": 4.73, "notes_on_hse06": ["Here a carrier lies mainly on the film's atoms beyond the defect's first neighbours at charge 0, in a trap that the film has anyway or that the defect made."]}], "vertical_levels": [{"from_charge": "+1", "to_charge": "0", "above_valence_edge_in_hse06_ev": 6.9, "below_conduction_edge_in_hse06_ev": 0.58}, {"from_charge": "−1", "to_charge": "0", "above_valence_edge_in_hse06_ev": 2.94, "below_conduction_edge_in_hse06_ev": 4.54}], "states_in_hse06": [{"charge": "+1", "unpaired_electrons": 0, "lowest_of_the_charges_tried_at_fermi_levels": "below 4.42 eV", "formation_energy_in_r2scan_ev": 2.45, "correction_included_in_hse06_ev": 0.63, "bonds_of_the_added_I": "Si at 2.52, Si at 2.59 Å", "unpaired_electrons_tried_in_either_method": [0], "starts": {"HSE06": 1, "r²SCAN": 11}, "largest_force_ev_per_angstrom": 0.025, "relaxed_positions_of_atoms_that_moved_over_0.15_angstrom": {"O1": [11.1, 1.8, 0.67], "O2": [6.91, 12.27, 7.67], "O3": [9.2, 5.0, 7.54], "O4": [9.72, 1.83, 4.28], "O5": [2.48, 9.4, 10.19], "O6": [8.24, 0.03, 10.13], "O7": [6.0, 8.81, 3.88], "O8": [4.88, 8.83, 9.47], "O10": [11.07, 0.74, 6.23], "O11": [7.15, 4.9, 8.94], "O13": [6.06, 1.66, 5.79], "O15": [6.9, 6.14, 6.57], "O18": [7.99, 3.42, 5.55], "O20": [4.43, 7.52, 2.18], "O21": [3.84, 11.3, 11.43], "O22": [7.32, 9.8, 8.39], "O23": [1.4, 10.89, 12.19], "O24": [8.96, 8.5, 3.49], "O25": [0.76, 0.98, 8.66], "O26": [10.71, 4.22, 1.32], "O29": [9.39, 4.31, 3.61], "O30": [7.25, 8.21, 10.44], "O31": [10.82, -0.28, 10.7], "O33": [9.59, 9.3, 9.52], "O34": [6.76, 10.73, 5.49], "O36": [5.93, 2.59, 1.02], "O37": [3.33, 9.62, 0.85], "O39": [10.4, 11.34, 7.92], "O40": [3.86, 2.53, 2.71], "O41": [3.3, 9.52, 7.51], "O42": [10.65, 10.88, 0.62], "O44": [3.22, 0.27, 9.3], "O45": [2.58, 4.92, 7.47], "O46": [2.88, 2.4, 7.83], "O48": [8.49, 0.61, 6.19], "O49": [5.33, 6.35, 9.95], "O50": [5.33, 8.32, -0.05], "O51": [1.84, 9.44, 5.3], "O53": [6.37, 2.94, 3.57], "O54": [4.21, 10.3, 5.06], "O55": [2.94, 7.26, 8.61], "O56": [4.24, 2.03, 10.91], "O57": [8.35, 7.3, 8.3], "O59": [1.63, 7.06, 6.39], "O60": [5.93, 11.53, 9.95], "O61": [10.12, 10.8, 4.08], "O62": [0.08, 3.09, 11.16], "O63": [4.66, 4.08, 8.82], "O64": [2.62, 4.85, 3.0], "O65": [5.74, 6.28, 4.15], "O67": [1.63, 3.02, 1.36], "O68": [5.43, 4.21, 5.68], "O69": [2.34, 0.11, 6.8], "O70": [5.88, 4.07, 11.15], "O71": [3.93, 4.24, 0.76], "Si73": [9.9, 10.89, 9.38], "Si74": [2.7, 10.17, 11.62], "Si76": [10.75, 9.29, 0.91], "Si78": [3.95, 8.13, 0.76], "Si79": [5.69, 7.83, 10.45], "Si81": [9.81, 0.54, 5.26], "Si85": [3.35, 8.78, 8.95], "Si86": [5.57, 5.83, 5.71], "Si87": [7.15, 11.32, 8.95], "Si89": [5.76, 4.83, 9.72], "Si91": [2.88, 6.46, 7.2], "Si92": [5.67, 10.21, 4.49], "Si94": [5.8, 7.44, 3.04], "Si95": [2.97, 10.24, 6.1], "Si96": [6.94, 0.52, 6.51], "Si97": [4.17, 0.46, 10.58], "Si98": [0.14, 3.0, 0.69], "Si100": [10.32, 5.11, 2.58], "Si101": [5.08, 3.46, -0.08], "Si103": [3.1, 3.83, 8.52], "Si104": [2.96, 3.67, 1.95], "Si105": [5.42, 2.26, 2.51], "Si106": [6.47, 3.09, 5.19], "Si107": [11.32, 0.28, 0.24], "I108": [5.77, -0.24, 2.62]}}, {"charge": "0", "unpaired_electrons": 1, "carriers": "some trapped elsewhere in the film", "lowest_of_the_charges_tried_at_fermi_levels": "above 4.42 eV and below 5.57 eV", "formation_energy_in_r2scan_ev": 5.84, "bonds_of_the_added_I": "Si at 2.40 Å", "atoms_with_most_spin": [{"atom": "Si92", "spin": 0.68, "from_the_added_atom_angstrom": 4.2, "bonds": "O at 1.60, O at 1.61, O at 1.63 Å"}], "other_minima": [{"uncorrected_energy_over_this_in_hse06_ev": 0.71, "unpaired_electrons": 1}], "unpaired_electrons_tried_in_either_method": [1], "starts": {"HSE06": 3, "r²SCAN": 27}, "largest_force_ev_per_angstrom": 0.033, "relaxed_positions_of_atoms_that_moved_over_0.15_angstrom": {"O1": [10.96, 1.8, 0.66], "O2": [6.82, 12.26, 7.59], "O4": [9.67, 1.88, 4.26], "O5": [2.26, 9.32, 10.41], "O6": [8.24, 0.06, 9.99], "O7": [5.58, 8.97, 3.92], "O8": [4.62, 8.95, 9.47], "O9": [9.17, 8.68, 0.98], "O10": [11.05, 0.71, 6.15], "O11": [7.1, 4.88, 8.99], "O12": [0.14, 8.23, 0.1], "O13": [6.01, 1.68, 5.74], "O14": [11.48, 4.4, 8.57], "O15": [6.9, 6.1, 6.61], "O17": [10.07, 2.3, 8.08], "O18": [7.94, 3.45, 5.57], "O19": [4.28, 6.54, 6.52], "O20": [4.39, 7.48, 2.16], "O21": [3.74, 11.33, 11.36], "O22": [7.31, 9.81, 8.29], "O23": [1.34, 10.94, 12.31], "O25": [0.86, 0.89, 8.49], "O26": [10.65, 4.23, 1.34], "O28": [11.38, 8.7, 4.94], "O29": [9.33, 4.36, 3.64], "O30": [7.09, 8.34, 10.38], "O31": [10.8, -0.29, 10.69], "O32": [7.02, 7.53, 2.24], "O33": [9.53, 9.31, 9.52], "O34": [6.79, 10.75, 5.36], "O36": [5.96, 2.97, 1.02], "O37": [3.36, 9.67, 0.92], "O39": [10.48, 11.27, 7.88], "O40": [3.9, 2.5, 2.61], "O41": [2.54, 9.62, 7.81], "O42": [10.58, 10.86, 0.58], "O43": [11.28, 9.15, 2.41], "O44": [3.31, 0.34, 9.23], "O45": [2.44, 4.93, 7.48], "O46": [2.88, 2.41, 7.69], "O47": [2.73, 7.34, 0.02], "O48": [8.46, 0.66, 6.19], "O49": [5.28, 6.5, 9.66], "O50": [5.22, 8.24, -0.15], "O51": [2.25, 9.39, 5.16], "O53": [6.32, 3.07, 3.55], "O54": [4.62, 9.67, 6.29], "O55": [2.79, 7.24, 8.69], "O56": [4.32, 2.04, 10.92], "O57": [8.33, 7.26, 8.37], "O59": [1.67, 7.11, 6.35], "O60": [5.94, 11.51, 9.94], "O61": [10.06, 10.85, 4.0], "O62": [0.08, 3.07, 11.22], "O63": [4.59, 4.14, 8.73], "O64": [2.53, 4.76, 3.02], "O65": [5.66, 6.39, 4.25], "O66": [11.55, 5.61, 3.43], "O67": [1.53, 2.9, 1.46], "O68": [5.38, 4.24, 5.7], "O69": [2.63, 0.04, 6.7], "O70": [5.61, 4.34, 11.13], "O71": [3.68, 4.23, 0.68], "Si73": [9.9, 10.89, 9.34], "Si74": [2.64, 10.21, 11.73], "Si76": [10.68, 9.28, 0.91], "Si77": [2.4, 0.92, 8.04], "Si78": [3.91, 8.16, 0.77], "Si79": [5.53, 7.93, 10.35], "Si80": [1.38, 8.03, 5.08], "Si81": [9.74, 0.57, 5.21], "Si82": [10.44, 9.3, 3.79], "Si83": [8.09, 8.65, 9.13], "Si85": [3.04, 8.79, 9.1], "Si86": [5.54, 5.85, 5.78], "Si87": [7.12, 11.33, 8.87], "Si89": [5.63, 4.94, 9.65], "Si91": [2.82, 6.47, 7.26], "Si92": [5.97, 9.38, 5.45], "Si93": [10.94, 0.96, 7.74], "Si94": [5.67, 7.57, 3.14], "Si95": [3.08, 10.09, 6.35], "Si96": [6.88, 0.51, 6.42], "Si97": [4.2, 0.48, 10.56], "Si98": [0.08, 2.97, 0.74], "Si100": [10.24, 5.14, 2.59], "Si101": [4.97, 3.6, -0.09], "Si102": [1.36, 5.88, 2.98], "Si103": [3.04, 3.81, 8.45], "Si104": [2.89, 3.59, 1.95], "Si105": [5.51, 2.29, 2.41], "Si106": [6.41, 3.12, 5.16], "I108": [6.16, -0.02, 2.33]}}, {"charge": "−1", "unpaired_electrons": 0, "carriers": "on or beside the defect", "lowest_of_the_charges_tried_at_fermi_levels": "above 5.57 eV", "formation_energy_in_r2scan_ev": 10.57, "correction_included_in_hse06_ev": 0.18, "bonds_of_the_added_I": "Si at 2.73 Å", "shortest_new_or_shortened_unbridged_contacts_between_the_films_cations": ["Si92–Si105 at 2.64 Å"], "unpaired_electrons_tried_in_either_method": [0, 2], "starts": {"HSE06": 1, "r²SCAN": 26}, "largest_force_ev_per_angstrom": 0.017, "relaxed_positions_of_atoms_that_moved_over_0.15_angstrom": {"O7": [5.7, 9.72, 3.0], "O32": [7.09, 7.68, 2.1], "O34": [6.44, 11.66, 4.59], "O48": [8.23, 0.5, 6.39], "O51": [2.2, 9.12, 5.7], "O54": [4.52, 10.29, 5.15], "O65": [5.85, 7.28, 4.36], "O68": [5.58, 4.7, 5.12], "Si92": [5.12, 11.07, 3.76], "Si94": [5.75, 8.11, 2.95], "Si96": [6.62, 0.75, 6.31], "Si105": [5.22, 1.64, 2.78], "I108": [2.21, -0.1, 3.61]}}], "notes_on_the_results": {"warnings": ["HSE06 often shares a hole between two O in silica, as at five of our six sites of Al there, where spin resonance finds it on one."]}}